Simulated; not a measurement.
{"property": "capture of carriers at a defect's level", "host": "wurtzite GaN", "formula": "GaN", "space_group": "P6_3mc", "defect": "In on a site of Ga next to a vacancy of Ga", "symbol": "In_Ga–v_Ga", "level": "(-2/-3)", "series": ["Capture at the levels of In_Ga–v_Ga in wurtzite GaN", "Capture at the (-2/-3) level of In_Ga in wurtzite GaN, alone and with a neighbouring defect", "Capture at the (-2/-3) level of v_Ga in wurtzite GaN, alone and with a neighbouring defect"], "method": "Every value is calculated by DFT, and not measured, in our plane-wave PAW DFT code. Each is under its method's name: the screened hybrid HSE06; DD-r²SCAN, which is r²SCAN with a share of 1/ε∞ = 0.184 of unscreened exact exchange; the middle-range hybrid HISS; or plain r²SCAN, whose gap is too narrow. The cell has 156 sites, on r²SCAN's lattice, with one mean-value k-point and smooth cutoffs centred on 480 eV (HSE06 and HISS) and 510 eV (DD-r²SCAN and r²SCAN). Each charge's start came from a search of many sites, shapes and spins in r²SCAN and HSE06, on an earlier build. HSE06 relaxed those starts. To find two states that a downhill path joins, one charge's structure is then given the other charge and relaxed. Each method relaxed both states at those spins, and followed each along the line through the minima, with closed shells kept unpolarised. Lower electronic states were searched for at both minima's structures, and not at the other points. The points take a looser SCF tolerance than the default, which moved a test's energy by under 0.2 meV. Where the carrier leaves its orbital on the defect, the difference of the two curves is extended as a straight line. Levels have Kumagai and Oba's correction (Phys. Rev. B 89, 195205), and count from that method's own band edges. The ions beyond the cell are added, as a second vibration that a point charge displaces, to the relaxation energies, Huang–Rhys factors, light, barriers and cross-sections. Cross-sections follow Alkauskas, Yan and Van de Walle (Phys. Rev. B 90, 075202), on each method's anharmonic curves. All take HSE06's electron–phonon coupling with the bands within 26 meV of the edge, uncorrected for the cell's charge, and a point charge's Sommerfeld factor at HSE06's harmonic mean mass. That analysis is by our own code. There is no spin–orbit coupling, dispersion term, vibrational entropy or narrowing of the gap by vibrations.", "lab_check": {"result": "This kind missed most of the marks that were set before it was compared with measurements. Only its levels passed. The figures are HSE06's, mostly for Si, Ge and GaN, and no gate oxide or silicon nitride was checked.", "levels": "Passed in HSE06 and DD-r²SCAN, and missed in the other two. 55 of 57 were found, and missed by 0.13 eV on average (10% of the gap), and by up to 0.67. DD-r²SCAN's missed by 0.13, HISS's by 0.18 and r²SCAN's by 0.28. Differences within a host missed by 0.14 eV, which is 90% of their mean size, though those over 0.2 eV had the right sign in 93% of pairs. The only three in oxides (Ga₂O₃ and ZnO) were all about 0.4 eV too shallow (34 to 71% of their depth). HSE06's gaps of GaN and AlN are 8% too narrow, and the other hybrids' 5 to 16% too wide. Oxides' gaps may be further off.", "relaxation_energies": "Missed. 20 were too large by 0.17 eV on average (53% of the measured mean), as an offset and not a factor, and the other hybrids' were larger still. In GaN about 0.07 eV of that comes from how the measured ones are defined. Changes within a host were good to 28%, and those over 0.1 eV had the right sign in 96% of pairs. Ten phonon energies were 37% too low, largely as they leave out the ions beyond the cell.", "light": "Missed. All 16 energies were too low, by 0.45 eV on average (17%; DD-r²SCAN's missed by 12% and HISS's by 11%) and by up to 1.3 in ZnO, though changes over 0.2 eV within a host all had the right sign. Ten widths in GaN were within 11% on average, but their order was unreliable.", "cross_sections": "Missed badly. 30 of 44 got a value. The 16 that release under three times their relaxation energy were off by a median factor of 10, and by up to 10⁵. The other 14 were off by a median factor of about 6,000, and by up to 10¹⁰ or more, nearly all too low, as were all 7 at attractive centres.", "barriers": "Missed. The cross-sections' own had a value for only 11, which missed by 0.02 eV on average, or as much as their size. Of the 16 classical barriers on the curves, 8 were under 0.1 eV, and the rest were 0.12 to 2.3 eV. So a high barrier or a small cross-section here doesn't show that the real capture is slow."}, "known_error": "A random sample, of 69 levels of 25 defects, was repeated in HSE06 in a cell about twice as large, at one k-point. In gaps over 2 eV the levels moved by 0.3% of the gap on average, the relaxation energies by 1.5% of their mean and the barriers by 5% of theirs. In narrower gaps those were 1.3%, 7% and 27%, the last mostly in a few cases. Cross-sections typically moved under twofold, but at worst by over 10⁵ (in Ge). By the later, fuller set of those repeats, about one in nine distances between the minima, and one in seven Huang–Rhys factors, moved by 10% or more. Searching 26 crossings in all coordinates changed their barriers by about 20% of their mean, and lowered 5 by over 0.1 eV. In a small cell, VASP's HSE06 repeated 172 sums of the two relaxation energies to 0.3% of their mean in the wider gaps, and to 0.5% in the narrower. In one more it ended in another electronic state, and was 55% higher. A barrier that rests on an extended curve is rough. Searching 61 defects again, with three times the random moves, found a lower state at 7 of their 183 stable charges (4%).", "definitions": "Q is the mass-weighted distance along the straight line from the higher charge's minimum (x = 0) to the lower's (x = 1). A charge's relaxation energy is its energy at the other's structure above its own minimum. Its phonon energy is from the cell's curvature along Q about that minimum, and its Huang–Rhys factor counts the phonons in its relaxation. A barrier on the curves is the least classical energy at which the two states meet, with the carrier at its band's edge. Tunnelling or a crossing off the line can make a real activation energy far lower, and a repulsive centre's field adds to it. Marcus's is (released − λ)²/4λ, for the mean relaxation energy λ, where the two are within twofold. A capture is inverted if it releases more than the final charge's relaxation energy. Light's energies are vertical ones, between the level and that band's edge. They're given where they lie in the gap and both charges keep the carrier on the defect, and don't show that it glows. A width is at half height, for a Gaussian. It takes one vibration along the line for all those in the cell, and so is narrower than they would give wherever soft and stiff ones both take part. A cross-section is for direct capture by many phonons alone, into one final structure, and is the coefficient over √(3kT/m), with the density-of-states mass. It leaves out capture through excited or hydrogen-like states, other vibrations, Auger capture and light, so a real one can be far larger. The carrier is taken to be in its band, though many oxides trap holes by themselves. A host's atom between the sites, with an empty site beside it, has sometimes just swung aside by about 1 Å, with its bonds whole. A small v is a vacancy.", "band_gap_eV": {"HSE06": 3.21, "DD-r²SCAN": 3.69, "HISS": 4.06, "r²SCAN": 2.36}, "level_above_valence_band_eV": {"HSE06": 2.25, "DD-r²SCAN": 2.55, "HISS": 2.68, "r²SCAN": 1.78}, "distance_between_the_minima_u½Å": {"HSE06": 1.7, "DD-r²SCAN": 1.72, "HISS": 1.72, "r²SCAN": 1.43}, "longest_move_of_an_atom_Å": {"HSE06": 0.09, "DD-r²SCAN": 0.09, "HISS": 0.09, "r²SCAN": 0.08}, "part_of_each_relaxation_energy_from_ions_beyond_the_cell_eV": 0.14, "states": [{"charge": -2, "net_spin_μB": 1, "structure_in_HSE06": "A 4-fold site of Ga is empty, 3.08 Å from the In.", "relaxation_energy_eV": {"HSE06": 0.52, "DD-r²SCAN": 0.57, "HISS": 0.66, "r²SCAN": 0.31}, "phonon_energy_meV": {"HSE06": 34, "DD-r²SCAN": 35, "HISS": 38, "r²SCAN": 31}, "Huang_Rhys_factor": {"HSE06": 12.0, "DD-r²SCAN": 14.0, "HISS": 15.0, "r²SCAN": 7.0}}, {"charge": -3, "net_spin_μB": 0, "structure_in_HSE06": "One In lies on a 4-fold site of Ga, with 4 N at 2.01 to 2.20 Å. A 4-fold site of Ga is empty, 3.02 Å from the In.", "relaxation_energy_eV": {"HSE06": 0.61, "DD-r²SCAN": 0.64, "HISS": 0.7, "r²SCAN": 0.47}, "phonon_energy_meV": {"HSE06": 37, "DD-r²SCAN": 38, "HISS": 41, "r²SCAN": 37}, "Huang_Rhys_factor": {"HSE06": 14.0, "DD-r²SCAN": 15.0, "HISS": 15.0, "r²SCAN": 10.0}}], "electron_capture": {"reaction": "In_Ga–v_Ga(-2) + e⁻ → In_Ga–v_Ga(-3)", "centre": "repulsive", "energy_released_eV": {"HSE06": 0.96, "DD-r²SCAN": 1.14, "HISS": 1.38, "r²SCAN": 0.59}, "barrier_on_the_curves_eV": {"HSE06": 0.05, "DD-r²SCAN": 0.09, "r²SCAN": 0.01}, "Marcus's_barrier_eV": {"HSE06": 0.07, "DD-r²SCAN": 0.12, "HISS": 0.18, "r²SCAN": 0.02}, "emitted_light_eV": {"HSE06": 0.35, "DD-r²SCAN": 0.5, "HISS": 0.68, "r²SCAN": 0.12}, "its_width_at_0_K_eV": {"HISS": 0.44}, "absorbed_light_that_frees_the_carrier_eV": {"HSE06": 1.48, "DD-r²SCAN": 1.72, "HISS": 2.04, "r²SCAN": 0.9}, "direct_multiphonon_cross_section_at_300_K_cm²": {"HSE06": 7.2e-20, "DD-r²SCAN": 2.5e-20, "HISS": 5.6e-21, "r²SCAN": 1.4e-19}, "its_range_among_the_hybrids_in_decades": 1.1, "in_HSE06": {"coupling_eV_per_u½Å": 0.0055, "coupling_taken_at": "In_Ga–v_Ga(-3)", "Sommerfeld_factor_at_300_K": 0.0017, "coefficient_at_300_K_cm³_per_s": 1.9e-12, "cross_section_cm²": {"150 K": 7.8e-21, "450 K": 2.1e-19}, "its_activation_energy_near_300_K_eV": 0.07}}, "hole_capture": {"reaction": "In_Ga–v_Ga(-3) + h⁺ → In_Ga–v_Ga(-2)", "centre": "attractive", "energy_released_eV": {"HSE06": 2.25, "DD-r²SCAN": 2.55, "HISS": 2.68, "r²SCAN": 1.78}, "barrier_rests_on_an_extended_curve_in": "HSE06, DD-r²SCAN and HISS", "barrier_on_the_curves_eV": {"r²SCAN": "not found, as too few points count"}, "Marcus's_barrier_eV": {"HSE06": 1.25, "DD-r²SCAN": 1.55, "HISS": 1.47, "r²SCAN": 1.23}, "emitted_light_eV": {"HSE06": 1.73, "DD-r²SCAN": 1.97, "HISS": 2.02, "r²SCAN": 1.47}, "its_width_at_0_K_eV": {"HSE06": 0.34, "DD-r²SCAN": 0.37, "HISS": 0.42, "r²SCAN": 0.29}, "absorbed_light_that_frees_the_carrier_eV": {"HSE06": 2.86, "DD-r²SCAN": 3.19, "HISS": 3.38, "r²SCAN": 2.25}, "doubts_on_the_cross_section": "In HSE06 the capture releases over three times its relaxation energy, where one vibration gives far too little, and other routes usually take over. An attractive centre often captures much faster through its hydrogen-like states.", "direct_multiphonon_cross_section_at_300_K_cm²": {"HSE06": "under 1e-24", "DD-r²SCAN": "under 1e-24", "HISS": "under 1e-24"}, "in_HSE06": {"coupling_eV_per_u½Å": 0.0048, "coupling_taken_at": "In_Ga–v_Ga(-2)", "Sommerfeld_factor_at_300_K": 35.0}}, "agreement_between_methods": {"the_level_lies": {"in the gap's upper half": "HSE06, DD-r²SCAN, HISS and r²SCAN"}, "the_lower_barrier_on_the_curves_is": {"the electron's": "HSE06, DD-r²SCAN and HISS"}, "the_electron's_capture_is": {"inverted": "HSE06, DD-r²SCAN, HISS and r²SCAN"}, "the_hole's_capture_is": {"inverted": "HSE06, DD-r²SCAN, HISS and r²SCAN"}, "range_of_λ_among_the_hybrids_as_percent_of_its_mean": 18}, "atoms_in_HSE06": {"orbital_that_takes_the_carrier": "By Löwdin's projections at x = 0.5 and one k-point, which can make like atoms differ, it has 68% on N1 (mostly p), and 3% on the half of the atoms that is furthest from the defect.", "bonds_and_near_distances_that_change_most_Å_from_-2_to_-3": ["N4–N5 3.468 → 3.544", "N1–Ga2 1.898 → 1.828", "N1–Ga1 1.898 → 1.828", "N1–In1 2.074 → 2.009", "N6–N5 3.504 → 3.566", "N6–N4 3.496 → 3.557", "N8–Ga1 1.934 → 1.970", "N9–Ga2 1.933 → 1.968", "N7–In1 2.169 → 2.203"], "shortest_distances_between_a_vacancy's_neighbours_Å": ["N–N 3.41 → 3.40 (3.18 in the perfect crystal)", "N–N 3.41 → 3.40 (3.18 in the perfect crystal)", "N–N 3.47 → 3.54 (3.18 in the perfect crystal)", "N–N 3.50 → 3.56 (3.18 in the perfect crystal)", "N–N 3.50 → 3.57 (3.18 in the perfect crystal)", "N–N 3.58 → 3.56 (3.18 in the perfect crystal)"], "columns": "atom | place at x = 0, in Å from the defect's middle | move to x = 1, in Å | moments at x = 0 and 1, in μB | Bader charges likewise", "nearest_atoms": ["In1 | 0.80 -0.46 1.23 | -0.07 0.04 -0.01 | 0.02 0.00 | 1.61 1.59", "N1 | -0.98 0.56 0.94 | 0.00 0.00 -0.09 | 0.73 0.00 | -1.21 -1.63", "N2 | 2.54 0.55 0.67 | -0.01 -0.01 0.01 | 0.00 0.00 | -1.67 -1.68", "N3 | 0.79 -2.47 0.67 | 0.01 0.01 0.00 | 0.00 0.00 | -1.67 -1.68", "N4 | -0.80 2.46 -1.89 | 0.00 0.04 -0.04 | 0.03 0.00 | -1.65 -1.66", "N5 | -2.54 -0.53 -1.89 | -0.04 -0.02 -0.04 | 0.03 0.00 | -1.65 -1.66", "N6 | 0.96 -0.55 -1.86 | 0.03 -0.01 -0.03 | 0.01 0.00 | -1.67 -1.67", "N7 | 0.78 -0.46 3.40 | 0.01 -0.01 0.02 | 0.02 0.00 | -1.68 -1.69", "Ga1 | -0.83 2.41 1.35 | -0.01 -0.09 0.00 | 0.03 0.00 | 1.70 1.68", "Ga2 | -2.51 -0.48 1.35 | 0.08 0.05 0.00 | 0.03 0.00 | 1.70 1.68", "N8 | 0.81 3.23 0.73 | -0.01 -0.01 0.01 | 0.00 0.00 | -1.69 -1.70", "N9 | -2.40 -2.31 0.73 | 0.00 0.01 0.00 | 0.00 0.00 | -1.69 -1.70"]}, "curves_in_HSE06": {"columns": "x | Q in u½Å | the cell's energy in eV above its own minimum, of In_Ga–v_Ga(-2) | of In_Ga–v_Ga(-3). Brackets mark a point that the curve leaves out, as one charge's electrons are changing their state there or before it, and a dash one that wasn't obtained.", "points": ["-2.54 | -4.32 | 2.590 | 5.279", "-1.85 | -3.14 | 1.394 | 3.539", "-1.21 | -2.05 | 0.598 | 2.181", "-0.59 | -1.00 | 0.143 | 1.159", "0.00 | 0.00 | 0.000 | 0.470", "0.25 | 0.43 | 0.025 | 0.266", "0.50 | 0.85 | 0.101 | 0.119", "0.75 | 1.28 | 0.221 | 0.030", "1.00 | 1.70 | 0.376 | 0.000", "1.54 | 2.62 | (0.605) | 0.143", "2.10 | 3.58 | – | 0.604", "2.67 | 4.54 | – | 1.403", "3.27 | 5.56 | – | 2.602"]}, "host_crystal": {"primitive_cell_Å": ["3.1839 0.0000 0.0000", "-1.5920 2.7574 0.0000", "0.0000 0.0000 5.1846"], "supercell_matrix": [[3, -1, 1], [-2, -3, 2], [1, -2, -2]], "nearest_image_Å": 12.6, "means_over_directions_in_r²SCAN": {"optical_permittivity": 5.43, "static_permittivity": 9.95, "mean_longitudinal_optical_phonon_meV": 91}, "masses_of_one_band_and_valley_in_HSE06": {"electron": {"density_of_states": 0.2, "harmonic_mean": 0.2}, "hole": {"density_of_states": 1.4, "harmonic_mean": 0.51}}}, "run_times": ["HSE06 relaxation and search for lower electronic states in our DFT code, 3 runs (155 atoms): 19 to 26 s each on one H100.", "HSE06 in our DFT code: both charges' relaxations, the points of both curves, and the searches for lower electronic states (155 atoms): 157 s on one H100.", "HSE06 relaxation of the perfect supercell, and band edges in the primitive cell, in our DFT code (156 atoms): 19 s on one H200.", "HSE06 electron–phonon couplings with the band edges in our DFT code (155 atoms): 125 s on one H100.", "DD-r²SCAN in our DFT code: both charges' relaxations, the points of both curves, and the searches for lower electronic states (155 atoms): 191 s on one H100.", "DD-r²SCAN relaxation of the perfect supercell, and band edges in the primitive cell, in our DFT code (156 atoms): 17 s on one H200.", "HISS in our DFT code: both charges' relaxations, the points of both curves, and the searches for lower electronic states (155 atoms): 213 s on one H100.", "HISS relaxation of the perfect supercell, and band edges in the primitive cell, in our DFT code (156 atoms): 28 s on one H200.", "r²SCAN in our DFT code: both charges' relaxations, the points of both curves, and the searches for lower electronic states (155 atoms): 878 s on 32 vCPUs (AMD EPYC 9755).", "r²SCAN relaxation of the perfect supercell, and band edges in the primitive cell, in our DFT code (156 atoms): 12 s on one H200."]}